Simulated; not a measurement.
{"formula": "VMnCoIr", "space_group": "Pmmm", "property": "Bader charges", "method": {"name": "r²SCAN, with Bader's analysis of the density", "program": "our DFT code", "known_error": "In our tests on over 100 crystals, our DFT code's and VASP's mean charges of an element differed by 0.01 e in the median, and by about 0.3 e at most, in perchlorates, where our DFT code's match a calculation with all the electrons."}, "notes": ["A Bader charge is not an oxidation state: in a salt it's usually smaller, and in an alloy it also counts how the atoms share the space.", "Our own script averages the atoms' charges, and gives any maximum of the density on a bond between two like atoms of a non-metal or metalloid to those atoms.", "Electrons between the atoms, as in an electride, count as an atom's unless the density has a maximum there.", "The values leave out spin–orbit coupling.", "The remaining notes are on the crystal's structure and ground state.", "r²SCAN puts the magnetic metals Cr, Fe and Co too low in energy beside many of their compounds, so one that has been made can seem unstable, most of all where that element is among its competing phases.", "r²SCAN can give a metal moments that are too large, or that the real one lacks, and can choose the wrong order."], "caution": "The crystal's structure or ground state is in some doubt; see the notes after the results.", "values": {"mean_charges_e": {"V": 1.16, "Mn": 0.7, "Co": -0.33, "Ir": -1.52}, "mean_basin_volumes_Å3": {"V": 9.4, "Mn": 10.2, "Co": 13.0, "Ir": 19.6}}, "structure": {"cell": {"a": 2.979, "b": 4.14, "c": 4.24}, "sites": [["V", "1a", 0, 0, 0], ["Mn", "1g", 0, 0.5, 0.5], ["Co", "1d", 0.5, 0, 0.5], ["Ir", "1f", 0.5, 0.5, 0]], "relaxed_in": "r²SCAN", "starting_structure": "a calculated one from the Alexandria database"}, "ground_state": {"method": "r²SCAN", "program": "our DFT code", "energy_above_hull_meV_per_atom": 62, "magnetic_order": "ferromagnetic"}, "notes_on_the_results": {"notes": ["The remaining notes are on the crystal's structure and ground state.", "The crystal's relaxation moved far from the starting structure."]}, "run_times": {"this_property": ["Our DFT code, r²SCAN single point with Bader charges (4 atoms, 3,872 k-points, spin-polarised): 30 s on 16 vCPUs (AMD EPYC)."]}}